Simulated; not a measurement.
{"formula": "C3H12CuN2O9S", "space_group": "P-1", "property": "relaxed structure and formation energy", "method": {"name": "r²SCAN+rVV10", "program": "dft", "known_error": "On molecular and organic crystals with hydrogen in our tests, none with a Hubbard U, it put 14 formation energies 0.1 eV per atom below their measured enthalpies, and made volumes 5% too small, on average. Its competing phases and elements may have used one too. Put on one zero, their energies agreed within 0.13 meV per atom in nine of ten, but about one magnetic run in fifty ended in another state."}, "notes": ["The hull is built from a list of measured and predicted phases of these elements, in the same method. Most of those were relaxed by a learned potential and then loosely by DFT, which in a few left the potential's cell as it was.", "In our tests the cohesive energies of 22 transition metals missed by 0.4 eV per atom on average, and a compound carries its elements' errors in proportion.", "The formation energy leaves out zero-point energy, which matters with so much hydrogen, and in our tests those of compounds rich in N–H bonds lay 0.06 to 0.19 eV per atom below their measured enthalpies.", "An organic compound can lie far above the hull and still keep, since its bonds change only over high barriers.", "The groups are judged by their atoms' distances, and leave out bonds to metals.", "A label such as N1 counts that element's sites, in the structure's order.", "The formation energy is relative to N₂ molecules, H₂ molecules, fcc Cu, graphite, O₂ molecules and orthorhombic S₈.", "Our list of phases has no other structure of this formula, so none was compared.", "r²SCAN binds monovalent Cu in oxides too weakly against divalent Cu and the metal, by about 0.1 eV for each Cu atom in our test against measurement. So it makes Cu₂O unstable against CuO and Cu, though the real one is stable.", "Without a U, the gap in r²SCAN+rVV10 of a compound with moments on an open d shell can be several times too narrow.", "r²SCAN+rVV10 can choose the wrong magnetic order, or give one to a crystal that really has none."], "caution": "Some of these results are doubtful; see the notes after them.", "values": {"formation_energy_eV_per_atom": -0.878, "energy_above_hull_meV_per_atom": 94, "cohesive_energy_eV_per_atom": 4.22, "band_gap_eV": 1.45, "gap_is_direct": true, "least_direct_gap_eV": 1.45, "density_g_per_cm3": 2.08, "volume_Å3_per_atom": 8.98, "magnetic_order": "ferromagnetic", "kind_of_order_is_decided_in_this_method": false, "net_moment_μB_per_formula_unit": 1.0, "covalent_groups_of_non_metals_per_formula_unit": {"C3H6N2O2": 1, "H2O": 3, "SO4": 1}, "dimensions_of_bonding": 1, "is_polar": false, "nearest_neighbours_Å": {"H–O": 0.98, "N–H": 1.02, "H–C": 1.09, "C–O": 1.26, "O–S": 1.47, "Cu–O": 1.96}, "neighbours": {"N1 and N2": "2 H at 1.02 Å (120 to 121° apart) and 1 C at 1.31 to 1.32 Å", "H1, H6, H10 and H11": "1 N at 1.02 Å, facing 1 O at 1.94 to 1.99 Å (N–H···O 148 to 165°)", "H2, H3, H5 and H8": "1 O at 0.99 to 1.00 Å, facing 1 O at 1.60 to 1.73 Å (O–H···O 164 to 174°)", "H4 and H9": "1 C at 1.09 to 1.10 Å", "H7 and H12": "1 O at 0.98 to 0.99 Å, facing 1 O at 1.76 Å (O–H···O 162 to 167°)", "Cu1": "6 O (2 at 1.96, 2 at 1.97 and 2 at 2.30 Å) [CuO₆ octahedron, uneven bonds, angles 84 to 96°]", "Cu2": "6 O (2 at 1.96, 2 at 1.97 and 2 at 2.45 Å) [CuO₆ octahedron, uneven bonds]", "C1 and C3": "1 O at 1.26 Å, 1 N at 1.31 to 1.32 Å (O–C–N 121 to 122°) and 1 C at 1.50 Å", "C2": "2 H at 1.09 and 1.10 Å (108° apart) and 2 C at 1.50 Å (C–C–C 113°)", "O1 and O7": "2 H at 0.99 to 1.00 Å (103 to 105° apart) and 1 Cu at 1.96 to 1.97 Å", "O2 and O5": "1 C at 1.26 Å and 1 Cu at 1.96 to 1.97 Å (C–O–Cu 121 to 123°)", "O3 and O4": "1 S at 1.47 to 1.49 Å and 1 Cu at 2.30 to 2.45 Å (S–O–Cu 129 to 140°)", "O6 and O9": "1 S at 1.48 to 1.50 Å", "O8": "2 H at 0.98 and 0.99 Å (103° apart)", "S": "4 O at 1.47 to 1.50 Å"}, "lowest_mixture_of_other_formulas": [{"formula": "NH4HCO3", "space_group": "Pccn", "share_of_atoms": 0.714, "formation_energy_eV_per_atom": -0.965, "structure_is_from": "the Materials Project"}, {"formula": "CO2", "space_group": "Pa-3", "share_of_atoms": 0.107, "formation_energy_eV_per_atom": -1.384, "structure_is_from": "the Materials Project"}, {"formula": "H2O", "space_group": "R-3", "share_of_atoms": 0.107, "formation_energy_eV_per_atom": -1.067, "structure_is_from": "the Materials Project"}, {"formula": "CuS", "space_group": "R-3m", "share_of_atoms": 0.071, "formation_energy_eV_per_atom": -0.291, "structure_is_from": "our own calculations"}], "energy_above_that_mixture_meV_per_atom": 94}, "measured": ["Measured at 120 K: a = 6.795 Å, b = 7.124 Å, c = 12.225 Å, α = 78.69°, β = 77.82° and γ = 64.21° (Ershov et al., Acta Crystallographica E, 2006; COD 2209133). The relaxed volume is 2.7% smaller. In the measured cell, the relaxed fractional coordinates put every atom but H within 0.07 Å of its measured place, and every H within 0.28 Å. A measured place of H is often rough, above all where it was found with X-rays, which hardly see H and put it too near the atom that it is bonded to.", "Measured: volume 9.24 Å³/atom (120 K, diffraction)."], "structure": {"cell": {"a": 6.73, "b": 7.064, "c": 12.169, "alpha": 79.24, "beta": 77.63, "gamma": 63.52}, "sites": [["N", "2i", 0.1721, 0.3818, 0.1292], ["N", "2i", 0.4352, 0.267, 0.8543], ["H", "2i", 0.1067, 0.328, 0.0806], ["H", "2i", 0.1254, 0.7076, 0.6458], ["H", "2i", 0.1402, 0.594, 0.5426], ["H", "2i", 0.1009, 0.7439, 0.2441], ["H", "2i", 0.2627, 0.2457, 0.5583], ["H", "2i", 0.2557, 0.2843, 0.193], ["H", "2i", 0.3504, 0.301, 0.4339], ["H", "2i", 0.3377, 0.9868, 0.3638], ["H", "2i", 0.3566, 0.5129, 0.2361], ["H", "2i", 0.3572, 0.4087, 0.8089], ["H", "2i", 0.3614, 0.1645, 0.8786], ["H", "2i", 0.4157, 0.7757, 0.442], ["Cu", "1a", 0, 0, 0], ["Cu", "1b", 0, 0, 0.5], ["C", "2i", 0.1588, 0.5761, 0.1062], ["C", "2i", 0.2466, 0.6483, 0.186], ["C", "2i", 0.3578, 0.7908, 0.1286], ["O", "2i", 0.0441, 0.7218, 0.5829], ["O", "2i", 0.0716, 0.6963, 0.0226], ["O", "2i", 0.1837, 0.0526, 0.6373], ["O", "2i", 0.2418, 0.9867, 0.8337], ["O", "2i", 0.2551, 0.9606, 0.07], ["O", "2i", 0.2659, 0.703, 0.738], ["O", "2i", 0.2892, 0.8741, 0.4013], ["O", "2i", 0.3219, 0.3436, 0.5103], ["O", "2i", 0.4444, 0.1683, 0.3108], ["S", "2i", 0.3087, 0.8951, 0.7257]], "relaxed_in": "r²SCAN+rVV10", "before_relaxation": {"source": "a measured one from the Crystallography Open Database", "space_group": "P-1", "cell": {"a": 6.795, "b": 7.124, "c": 12.225, "alpha": 78.69, "beta": 77.82, "gamma": 64.21}, "sites": [["N", "2i", 0.1786, 0.3828, 0.1273], ["N", "2i", 0.4411, 0.2615, 0.855], ["H", "2i", 0.1111, 0.3444, 0.0854], ["H", "2i", 0.1161, 0.7065, 0.6325], ["H", "2i", 0.1227, 0.627, 0.5422], ["H", "2i", 0.1247, 0.7203, 0.2432], ["H", "2i", 0.2534, 0.2851, 0.5592], ["H", "2i", 0.2598, 0.2977, 0.181], ["H", "2i", 0.3138, 0.3205, 0.4489], ["H", "2i", 0.3152, 0.9753, 0.3619], ["H", "2i", 0.3565, 0.5227, 0.2252], ["H", "2i", 0.3678, 0.3846, 0.815], ["H", "2i", 0.3762, 0.1722, 0.8827], ["H", "2i", 0.3904, 0.7959, 0.4336], ["Cu", "1a", 0, 0, 0], ["Cu", "1b", 0, 0, 0.5], ["C", "2i", 0.1601, 0.5765, 0.1063], ["C", "2i", 0.2479, 0.6476, 0.1857], ["C", "2i", 0.3565, 0.7927, 0.128], ["O", "2i", 0.0465, 0.721, 0.5819], ["O", "2i", 0.0661, 0.6993, 0.0253], ["O", "2i", 0.1801, 0.0449, 0.6372], ["O", "2i", 0.235, 0.9858, 0.8327], ["O", "2i", 0.2546, 0.9609, 0.0686], ["O", "2i", 0.2612, 0.701, 0.7413], ["O", "2i", 0.2857, 0.8818, 0.4022], ["O", "2i", 0.3206, 0.3421, 0.5112], ["O", "2i", 0.4552, 0.1663, 0.3082], ["S", "2i", 0.303, 0.8922, 0.7269]]}}, "notes_on_the_results": {"notes": ["DFT reaches this structure both by itself and after a learned potential has taken the relaxation's first steps. No distortion of lower symmetry was looked for, except any that an order of spins or orbitals brings, so the crystal may be unstable against one.", "The lowest orders that were compared lie within 1 meV per magnetic atom of each other, so in this method the crystal would order only below about 10 K, if at all, unless other pairs of spins couple more strongly.", "Through its 6 O, each Cu shares corners with 2 S. Through its 4 O, S shares corners with 2 Cu. That count leaves out N and C.", "The strongest bonds, judged by their lengths, form chains and separate H₂O groups, and the shortest contact between those is H–O at 1.70 Å. That joins two of one kind of part, and not parts of different kinds. Between atoms other than H it is O–O at 2.67 Å.", "The CuS in the mixture lies 8 meV per atom below a measured form, which is in space group P6_3/mmc (COD 9009723).", "The relaxed crystal is itself among the listed phases, and the Materials Project or the COD lists a sample in its space group.", "The magnetic order is undecided, since the lowest states are too close to rank with confidence.", "The band gap is direct, at the zone-boundary point k = (0.5, 0, 0). Both edges of the gap belong to the minority spin. The valence bands are as high at the zone-boundary point k = (0, 0.5, 0), to within 0.01 eV. Here k is in the reciprocal axes of the conventional cell."]}, "run_times": {"relaxation_and_ground_state": ["The learned potential PET-MAD, first guess at the structure, which DFT may not use (56 atoms): 25 s on 4 vCPUs (Intel Xeon).", "r²SCAN+rVV10 single point, 21 runs: from 9 s (56 atoms, 18 k-points, light settings) to 26 s (112 atoms, 9 k-points, spin-polarised, light settings) on 16 vCPUs (AMD EPYC), summing to 6.0 min.", "r²SCAN+rVV10 relaxation, 6 runs (spin-polarised): from 44 s (56 atoms, 24 k-points, 9 steps) to 2.1 min (112 atoms, 48 k-points, 2 steps) on 16 vCPUs (AMD EPYC), summing to 7.5 min.", "r²SCAN+rVV10 single point with band energies, 2 runs (56 atoms, 96 k-points, spin-polarised): 70 s (bands at 88 k-points) and 71 s (bands at 53 k-points) on 16 vCPUs (AMD EPYC).", "Together these used 4.3 vCPU-hours."]}}